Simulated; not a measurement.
{"formula": "CoRh2S4", "space_group": "Fd-3m", "property": "relaxed structure and formation energy", "method": {"name": "r²SCAN", "program": "dft", "known_error": "On compounds other than oxides and halides in our tests, it missed measured formation enthalpies by 0.06 eV per atom and volumes by 1.6% on average. Its competing phases and elements may have used any of our builds. Put on one zero, their energies agreed within 0.13 meV per atom in nine of ten, but about one magnetic run in fifty ended in another state."}, "notes": ["A learned potential took the relaxation's first steps, and DFT finished it. No distortion of lower symmetry was looked for, except any that an order of spins or orbitals brings, so the crystal may be unstable against one.", "The hull is built from a list of measured and predicted phases of these elements, in the same method. Most of those were relaxed by a learned potential and then loosely by DFT, which in a few left the potential's cell as it was.", "In our tests the cohesive energies of 22 transition metals missed by 0.4 eV per atom on average, and a compound carries its elements' errors in proportion.", "The formation energy is relative to ferromagnetic fcc Co (lower in r²SCAN than its usual form), fcc Rh and orthorhombic S₈.", "Our list of phases has no other structure of this formula, so none was compared.", "r²SCAN's large moments can open a gap in a chalcogenide or pnictide of Fe, Co or Ni that is really a metal, as FeSe is, though a real gap may also be over twice as wide.", "r²SCAN can choose the wrong magnetic order, or give one to a crystal that really has none."], "structure": {"origin_choice": 2, "cell": {"a": 9.822}, "sites": [["Co", "8a", 0.125, 0.125, 0.125], ["Rh", "16d", 0.5, 0.5, 0.5], ["S", "32e", 0.2589, 0.2589, 0.2589]], "relaxed_in": "r²SCAN", "before_relaxation": {"source": "a calculated one from the Materials Project", "space_group": "Fd-3m", "origin_choice": 2, "cell": {"a": 9.685}, "sites": [["Co", "8a", 0.125, 0.125, 0.125], ["Rh", "16d", 0.5, 0.5, 0.5], ["S", "32e", 0.2527, 0.2527, 0.2527]]}}, "values": {"formation_energy_eV_per_atom": -0.611, "energy_above_hull_meV_per_atom": 0, "cohesive_energy_eV_per_atom": 4.53, "band_gap_eV": 0.47, "gap_is_direct": false, "least_direct_gap_eV": 0.57, "density_g_per_cm3": 5.51, "volume_Å3_per_atom": 16.92, "magnetic_order": "antiferromagnetic", "kind_of_order_is_decided_in_this_method": true, "net_moment_μB_per_formula_unit": 0.0, "dimensions_of_bonding": 3, "is_polar": false, "nearest_neighbours_Å": {"Co–S": 2.28, "Rh–S": 2.37}, "neighbours": {"Co": "4 S at 2.28 Å [CoS₄ tetrahedron]", "Rh": "6 S at 2.37 Å [RhS₆ octahedron, angles 86 to 94°]", "S": "1 Co at 2.28 Å and 3 Rh at 2.37 Å"}, "shortest_distances_of_other_pairs_Å": {"Rh–Rh": 3.47}, "lowest_mixture_of_other_formulas": [{"formula": "Rh3S4", "space_group": "C2/m", "share_of_atoms": 0.667, "formation_energy_eV_per_atom": -0.619, "structure_is_from": "the Materials Project"}, {"formula": "Co3S4", "space_group": "Fd-3m", "share_of_atoms": 0.333, "formation_energy_eV_per_atom": -0.541, "structure_is_from": "the Materials Project"}], "energy_above_that_mixture_meV_per_atom": -18}, "measured": ["The measured magnetic order of its Co atoms is antiferromagnetic (quoted by Ji et al., arXiv:2410.15327, 2024).", "The measured Néel temperature of its Co atoms is 418 K (quoted by Ji et al., arXiv:2410.15327, 2024).", "A real order can be non-collinear, or repeat over a longer distance than any of the few arrangements that are calculated."], "notes_on_the_results": {"notes": ["Through its 4 S, Co shares corners with 12 Rh. Through its 6 S, Rh shares edges with 6 Rh, and corners with 6 Co.", "The relaxed crystal is itself among the listed phases, one from the Materials Project, and the Materials Project or the COD lists a sample in its space group.", "The band gap is indirect, from W to a point near k = (1, 0.08, 0.08). At their nearest, the two edges' k-points lie 0.27 Å⁻¹ apart. The least direct gap lies at a point near k = (1, 0.33, 0). Here k is in the reciprocal axes of the conventional cell."]}, "run_times": {"relaxation_and_ground_state": ["r²SCAN single point, 8 runs (14 atoms): from 7 s (5×5×5 k-mesh, light settings) to 29 s (6×6×6 k-mesh, spin-polarised) on 4 vCPUs (AMD EPYC), summing to 1.8 min.", "r²SCAN single point, 3 runs (28 atoms, spin-polarised, light settings): from 10 s (64 k-points) to 17 s (54 k-points) on 16 vCPUs (AMD EPYC), summing to 38 s.", "r²SCAN relaxation, 3 runs (14 atoms): from 4 s (6×6×6 k-mesh, 3 steps) to 13 s (6×6×6 k-mesh, spin-polarised, 6 steps) on 16 vCPUs (AMD EPYC), summing to 29 s.", "r²SCAN relaxation (14 atoms, 5×5×5 k-mesh, 5 steps): 12 s on 4 vCPUs (AMD EPYC).", "r²SCAN single point with band energies (14 atoms, 6×6×6 k-mesh, bands at 30 k-points, spin-polarised): 14 s on 16 vCPUs (AMD EPYC).", "r²SCAN single point with band energies, 3 runs (14 atoms, 6×6×6 k-mesh, spin-polarised): from 33 s to 37 s (both of those: bands at 15 k-points) on 4 vCPUs (AMD EPYC), summing to 1.8 min.", "Together these used 37 vCPU-minutes."]}}